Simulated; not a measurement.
{"formula": "Ca5Sb4", "space_group": "Cmce", "property": "refractive index and optical absorption", "method": {"name": "r²SCAN+rVV10 by independent particles, moved to HSE06's gap, without excitons, local fields, phonons or spin–orbit coupling", "program": "dft", "known_error": "In our tests on 54 crystals with direct gaps over 1.2 eV, it missed the refractive index measured below the gap by 3% on average, while Abbe numbers were about a quarter too high, and absorption near the edge was often only half the measured."}, "notes": ["Local fields, which are strong in a molecule or a molecular ion, would lower the index most along its bonds, and can halve the birefringence. If p, d or f levels of Sb form a band edge, spin–orbit coupling mixes them, which can brighten a weak or forbidden transition, though not one that parity forbids.", "Coordinates of k are in the reciprocal axes of the conventional cell."], "caution": "Some of these results are doubtful; see the notes after them.", "structure": {"cell": {"a": 16.181, "b": 8.196, "c": 8.212}, "sites": [["Ca", "4a", 0, 0, 0], ["Ca", "16g", 0.1463, 0.1685, 0.3352], ["Sb", "8d", 0.1986, 0, 0], ["Sb", "8f", 0, 0.1233, 0.6235]], "relaxed_in": "r²SCAN+rVV10", "starting_structure": "a guess, made by putting other elements into another crystal's structure, and relaxing or resizing it with learned potentials"}, "values": {"refractive_index_at_long_wavelengths": 3.31, "electronic_permittivity": 11.0, "refractive_index_at_589_nm": 3.97, "refractive_index_at_589_nm_by_polarisation": {"along a": 4.01, "along b": 3.9, "along c": 4.0}, "birefringence_at_long_wavelengths": 0.198, "birefringence_at_589_nm": 0.11, "abbe_number": null, "onset_of_direct_absorption_at_1_per_μm_eV": 0.82, "onset_above_band_gap_eV": 0.52, "onset_of_direct_absorption_at_10_per_μm_eV": 2.21, "direct_absorption_at_589_nm_per_μm": 6.4, "efficiency_of_an_ideal_solar_cell_0.5_μm_thick_by_direct_absorption_percent": 3.6}, "ground_state": {"method": "r²SCAN+rVV10", "program": "dft", "energy_above_hull_meV_per_atom": 0, "magnetic_order": "none"}, "notes_on_the_results": {"notes": ["Every transition is moved up by 0.26 eV, which makes the least direct gap 0.77 eV, as in HSE06. The band gap in HSE06 is 0.30 eV, and without phonons nothing is absorbed between the two.", "The transition across r²SCAN+rVV10's least direct gap, at a point near k = (0, 0.4, 0.07), is weak: its Kane energy 2|p|²/m is 0.03 eV, as a mean over polarisations (0.08 along a, 0.00 along b and 0.00 along c). The first transition at that point whose mean Kane energy is 1 eV or more lies 1.73 eV higher.", "The polarisations' onsets lie close together: their spread, from where one reaches 1 per μm to where all do, is 0.04 eV.", "Up to 8 eV, the mean ε₂, smoothed, has peaks of 3.2 at 1.0 eV and 16 at 3.1 eV.", "Light of 589 nm lies above the direct gap, so the index there is the real part of a complex one, which we haven't tested and which can change fast with the wavelength. The mean index rises by 0.5103 from 656 to 486 nm, for an Abbe number of 5.8, which doesn't count, since the crystal absorbs at or near those wavelengths.", "Sunlight (AM1.5G) offers 69.0 mA/cm² above the band gap of 0.30 eV, of which a film 500 nm thick on a mirror, with no reflection at its front, absorbs 53.8 by direct transitions. With only the radiative loss of a perfect absorber with that gap, a film's efficiency would be 3.6%.", "Spin–orbit coupling, which is left out, narrows the least direct gap by 0.07 eV, and may move the onsets by as much.", "The onsets share the error of HSE06's gap. In our tests on 27 semiconductors to which it gave under 1 eV, HSE06 missed the measured gap by 0.2 eV on average.", "The remaining notes are on the crystal's structure and ground state.", "In r²SCAN+rVV10, a gap as narrow as this crystal's is often half the real one, or less."]}, "run_times": {"this_property": ["HSE06 single point with band energies, 3 runs (18 atoms, 36 k-points): from 56 s (bands at 12 k-points) to 67 s (bands at 13 k-points) on 32 vCPUs (AMD EPYC), summing to 3.0 min.", "r²SCAN+rVV10 single point with independent-particle optics, 2 runs (18 atoms, 72 k-points): 24 s (1 k-point for the optics, 79 empty bands) and 10 min (146 empty bands) on 16 vCPUs (AMD EPYC).", "Together these used 4.4 vCPU-hours."]}}